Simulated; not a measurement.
{"formula": "AgIn4SbSe8", "space_group": "R3m", "property": "Bader charges", "method": {"name": "r²SCAN+rVV10, with Bader's analysis of the density", "program": "our DFT code", "known_error": "In our tests on over 100 crystals, our DFT code's and VASP's mean charges of an element differed by 0.01 e in the median, and by about 0.3 e at most, in perchlorates, where our DFT code's match a calculation with all the electrons."}, "notes": ["Sites are numbered by element in the order of the structure's list, and are given only where an element's atoms differ by 0.05 e or more.", "A Bader charge is not an oxidation state: in a salt it's usually smaller, and in an alloy it also counts how the atoms share the space.", "Our own script averages the atoms' charges, and gives any maximum of the density on a bond between two like atoms of a non-metal or metalloid to those atoms.", "Electrons between the atoms, as in an electride, count as an atom's unless the density has a maximum there.", "The values leave out spin–orbit coupling.", "The remaining notes are on the crystal's structure and ground state.", "r²SCAN+rVV10 puts Cu's and Ag's filled d levels too high, so such a compound's gap is typically 0.6 to 1.1 eV too narrow, and can close."], "values": {"mean_charges_e": {"Ag": 0.36, "In": 1.23, "Sb": 1.07, "Se": -0.8}, "charges_of_unlike_sites_e": {"In1": 1.17, "In2": 1.25, "Se1": -0.83, "Se2": -0.8, "Se3": -0.76, "Se4": -0.82}, "mean_basin_volumes_Å3": {"Ag": 24.2, "In": 18.3, "Sb": 21.6, "Se": 32.0}}, "structure": {"cell": {"a": 8.111, "c": 19.74}, "sites": [["Ag", "3a", 0, 0, 0], ["In", "3a", 0, 0, 0.2484], ["In", "9b", 0.1738, 0.8262, 0.4584], ["Sb", "3a", 0, 0, 0.6333], ["Se", "3a", 0, 0, 0.3844], ["Se", "3a", 0, 0, 0.8687], ["Se", "9b", 0.1594, 0.8406, 0.7139], ["Se", "9b", 0.1739, 0.8261, 0.2025]], "relaxed_in": "r²SCAN+rVV10", "starting_structure": "a calculated one from the Alexandria database"}, "ground_state": {"method": "r²SCAN+rVV10", "program": "our DFT code", "energy_above_hull_meV_per_atom": 25, "magnetic_order": "none"}, "run_times": {"this_property": ["Our DFT code, r²SCAN+rVV10 single point with Bader charges (14 atoms, 6×6×6 k-mesh): 24 s on 16 vCPUs (AMD EPYC)."]}}